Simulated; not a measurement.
{"formula": "Pd2Pt3Zn4", "space_group": "P-3m1", "property": "relaxed structure and formation energy", "method": {"name": "r²SCAN", "program": "our DFT code", "known_error": "On alloys and other crystals with few anions or none in our tests, it missed measured formation enthalpies by 0.05 eV per atom and volumes by 1.5% on average. Its competing phases and elements may have used any of our builds. Put on one zero, their energies agreed within 0.13 meV per atom in nine of ten, but about one magnetic run in fifty ended in another state."}, "notes": ["A learned potential took the relaxation's first steps, and DFT finished it. No distortion of lower symmetry was looked for, except any that an order of spins or orbitals brings, so the crystal may be unstable against one.", "The values with spin–orbit coupling rest on a further run, with no atom moved. All the others leave it out. In our tests on six compounds, our DFT code and VASP differed by 0.01 eV per atom on average in the coupling's effect on the formation energy.", "The hull is built from a list of measured and predicted phases of these elements, in the same method. Most of those were relaxed by a learned potential and then loosely by DFT, which in a few left the potential's cell as it was.", "In our tests the cohesive energies of 22 transition metals missed by 0.4 eV per atom on average, and a compound carries its elements' errors in proportion.", "The states at the Fermi level are averaged over about 0.1 eV.", "A label such as Pt1 counts that element's sites, in the structure's order.", "The formation energy is relative to fcc Pd (ferromagnetic in r²SCAN, unlike the real metal; the moments lower that metal by about 10 meV per Pd atom), fcc Pt and hcp Zn.", "Our list of phases has no other structure of this formula, so none was compared."], "structure": {"cell": {"a": 4.283, "c": 8.068}, "sites": [["Pd", "2d", "1/3", "2/3", 0.2133], ["Pt", "1a", 0, 0, 0], ["Pt", "2d", "1/3", "2/3", 0.5784], ["Zn", "2c", 0, 0, 0.3349], ["Zn", "2d", "1/3", "2/3", 0.8923]], "relaxed_in": "r²SCAN", "before_relaxation": {"source": "a calculated one from the Alexandria database", "space_group": "P-3m1", "cell": {"a": 4.332, "c": 8.15}, "sites": [["Pd", "2d", "1/3", "2/3", 0.2138], ["Pt", "1a", 0, 0, 0], ["Pt", "2d", "1/3", "2/3", 0.5777], ["Zn", "2c", 0, 0, 0.3352], ["Zn", "2d", "1/3", "2/3", 0.8924]]}}, "values": {"formation_energy_eV_per_atom": -0.538, "energy_above_hull_meV_per_atom": 44, "cohesive_energy_eV_per_atom": 4.0, "band_gap_eV": 0.0, "states_at_fermi_level_per_eV_per_atom": 0.24, "unenhanced_sommerfeld_coefficient_mJ_per_K2_per_mol_of_atoms": 0.58, "density_g_per_cm3": 13.73, "volume_Å3_per_atom": 14.24, "magnetic_order": "none", "formation_energy_with_spin_orbit_eV_per_atom": -0.516, "band_gap_with_spin_orbit_eV": 0.0, "states_at_fermi_level_with_spin_orbit_per_eV_per_atom": 0.25, "dimensions_of_bonding": 3, "is_polar": false, "nearest_neighbours_Å": {"Pt–Zn": 2.53, "Pd–Zn": 2.59}, "neighbours": {"Pd": "7 Zn (1 at 2.59, 3 at 2.62 and 3 at 2.66 Å) and 7 Pt (1 at 2.95, 3 at 2.99 and 3 at 3.01 Å)", "Pt1": "8 Zn (6 at 2.62 and 2 at 2.70 Å) and 6 Pd at 3.01 Å", "Pt2": "4 Zn (1 at 2.53 and 3 at 2.57 Å), 3 Pt at 2.78 Å and 4 Pd (1 at 2.95 and 3 at 2.99 Å)", "Zn1": "4 Pt (3 at 2.57 and 1 at 2.70 Å), 3 Pd at 2.66 Å and 1 Zn at 2.66 Å", "Zn2": "4 Pt (1 at 2.53 and 3 at 2.62 Å), 4 Pd (1 at 2.59 and 3 at 2.62 Å) and 6 Zn (3 at 3.02 and 3 at 3.08 Å)"}, "lowest_mixture_of_other_formulas": [{"formula": "PtZn", "space_group": "P4/mmm", "share_of_atoms": 0.667, "formation_energy_eV_per_atom": -0.632, "structure_is_from": "the Materials Project"}, {"formula": "Pd2Zn", "space_group": "Pnma", "share_of_atoms": 0.333, "formation_energy_eV_per_atom": -0.48, "structure_is_from": "the Materials Project"}], "energy_above_that_mixture_meV_per_atom": 44}, "notes_on_the_results": {"notes": ["No lower state came from starting with parallel spins."]}, "run_times": {"relaxation_and_ground_state": ["The learned potential PET-MAD, first guess at the structure, which DFT may not use (9 atoms): 12 s on 4 vCPUs (AMD EPYC).", "Our DFT code, r²SCAN single point, 5 runs (9 atoms): from 8 s (320 k-points, light settings) to 17 s (882 k-points) on 4 vCPUs (AMD EPYC), summing to 59 s.", "Our DFT code, r²SCAN relaxation (9 atoms, 375 k-points, 4 steps): 8 s on 16 vCPUs (AMD EPYC).", "Our DFT code, r²SCAN single point with band energies (9 atoms, 405 k-points, bands at 208 k-points): 10 s on 16 vCPUs (AMD EPYC).", "Our DFT code, r²SCAN single point with density of states (9 atoms, 196 k-points, 1,568-point k-mesh for the density of states): 15 s on 4 vCPUs (AMD EPYC).", "Our DFT code, r²SCAN+SOC single point with density of states (9 atoms, 196 k-points, 1,568-point k-mesh for the density of states): 24 s on 16 vCPUs (AMD EPYC).", "Together these used 17 vCPU-minutes."]}}